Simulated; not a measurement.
{"formula": "KNa2AgO2", "space_group": "Pnnm", "property": "Bader charges", "method": {"name": "r²SCAN, with Bader's analysis of the density", "program": "our DFT code", "known_error": "In our tests on over 100 crystals, our DFT code's and VASP's mean charges of an element differed by 0.01 e in the median, and by about 0.3 e at most, in perchlorates, where our DFT code's match a calculation with all the electrons."}, "notes": ["A Bader charge is not an oxidation state: in a salt it's usually smaller, and in an alloy it also counts how the atoms share the space.", "Our own script averages the atoms' charges, and gives any maximum of the density on a bond between two like atoms of a non-metal or metalloid to those atoms.", "The remaining notes are on the crystal's structure and ground state.", "r²SCAN puts Cu's and Ag's filled d levels too high, so such a compound's gap is typically 0.8 to 1.5 eV too narrow, and can close."], "structure": {"cell": {"a": 5.494, "b": 10.142, "c": 3.866}, "sites": [["K", "2a", 0, 0, 0], ["Na", "4g", 0.407, 0.2324, 0], ["Ag", "2c", 0, 0.5, 0], ["O", "4g", 0.2505, 0.6465, 0]], "relaxed_in": "r²SCAN", "starting_structure": "a calculated one, made by putting other elements into a structure from the Materials Project or the Crystallography Open Database and relaxing it with the learned potential PET-OMat"}, "values": {"mean_charges_e": {"K": 0.79, "Na": 0.85, "Ag": 0.2, "O": -1.34}, "mean_basin_volumes_Å3": {"K": 20.3, "Na": 9.4, "Ag": 29.3, "O": 19.6}}, "ground_state": {"method": "r²SCAN", "program": "our DFT code", "energy_above_hull_meV_per_atom": 8, "magnetic_order": "none"}, "run_times": {"this_property": ["Our DFT code, r²SCAN single point with Bader charges (12 atoms, 180 k-points): 15 s on 4 vCPUs (Intel Xeon)."]}}